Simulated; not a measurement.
{"formula": "Cs2GaTiS4", "space_group": "Fddd", "property": "relaxed structure and formation energy", "method": {"name": "r²SCAN+rVV10", "program": "dft"}, "notes": ["A learned potential took the relaxation's first steps, and DFT finished it. No distortion of lower symmetry was looked for, except any that an order of spins or orbitals brings, so the crystal may be unstable against one.", "The hull is built from a list of measured and predicted phases of these elements, in the same method. Most of those were relaxed by a learned potential and then loosely by DFT, which in a few left the potential's cell as it was.", "In our tests the cohesive energies of 22 transition metals missed by 0.4 eV per atom on average, and a compound carries its elements' errors in proportion.", "The formation energy is relative to bcc Cs, α-Ga, ω-Ti (lower in r²SCAN+rVV10 than its usual form) and orthorhombic S₈.", "Our list of phases has no other structure of this formula, so none was compared.", "Its gap is called direct or indirect in the zone of the magnetic cell, which is twice as large as the crystal's primitive cell and folds its bands.", "Without a U, the gap in r²SCAN+rVV10 of a compound with moments on an open d shell can be several times too narrow.", "r²SCAN+rVV10 can choose the wrong magnetic order, or give one to a crystal that really has none."], "structure": {"origin_choice": 2, "cell": {"a": 5.922, "b": 13.593, "c": 24.666}, "sites": [["Cs", "16g", 0.125, 0.125, 0.4489], ["Ga", "8a", 0.125, 0.125, 0.125], ["Ti", "8b", 0.125, 0.125, 0.625], ["S", "32h", 0.13, 0.2816, 0.9254]], "relaxed_in": "r²SCAN+rVV10", "before_relaxation": {"source": "a calculated one from the Alexandria database", "space_group": "Fddd", "origin_choice": 2, "cell": {"a": 6.218, "b": 14.086, "c": 25.053}, "sites": [["Cs", "16g", 0.125, 0.125, 0.4479], ["Ga", "8a", 0.125, 0.125, 0.125], ["Ti", "8b", 0.125, 0.125, 0.625], ["S", "32h", 0.1218, 0.2865, 0.9233]]}}, "values": {"formation_energy_eV_per_atom": -1.379, "energy_above_hull_meV_per_atom": 100, "cohesive_energy_eV_per_atom": 4.11, "band_gap_eV": 0.69, "gap_is_direct": false, "least_direct_gap_eV": 0.71, "density_g_per_cm3": 3.42, "volume_Å3_per_atom": 31.03, "magnetic_order": "antiferromagnetic", "kind_of_order_is_decided_in_this_method": true, "net_moment_μB_per_formula_unit": 0.0, "dimensions_of_bonding": 3, "is_polar": false, "nearest_neighbours_Å": {"Ga–S": 2.29, "Ti–S": 2.33, "Cs–S": 3.67}, "neighbours": {"Cs": "8 S (4 at 3.67, 2 at 3.72 and 2 at 3.73 Å)", "Ga": "4 S at 2.29 Å and 2 Ti at 2.96 Å [GaS₄ tetrahedron, angles 102 to 114°]", "Ti": "4 S at 2.33 Å and 2 Ga at 2.96 Å [TiS₄ tetrahedron, angles 99 to 116°]", "S": "1 Ga at 2.29 Å, 1 Ti at 2.33 Å (Ga–S–Ti 80°) and 4 Cs (2 at 3.67, 1 at 3.72 and 1 at 3.73 Å)"}, "lowest_mixture_of_other_formulas": [{"formula": "CsGaS2", "space_group": "C2/c", "share_of_atoms": 0.469, "formation_energy_eV_per_atom": -1.284, "structure_is_from": "OQMD"}, {"formula": "Cs2TiS3", "space_group": "Cmcm", "share_of_atoms": 0.367, "formation_energy_eV_per_atom": -1.66, "structure_is_from": "the Materials Project"}, {"formula": "CsTi6S8", "space_group": "P-3", "share_of_atoms": 0.153, "formation_energy_eV_per_atom": -1.718, "structure_is_by_analogy": true}, {"formula": "TiGa3", "space_group": "I4/mmm", "share_of_atoms": 0.01, "formation_energy_eV_per_atom": -0.421, "structure_is_from": "the Materials Project"}], "energy_above_that_mixture_meV_per_atom": 100}, "notes_on_the_results": {"notes": ["Through its 4 S, Ga shares edges with 2 Ti. Through its 4 S, Ti shares edges with 2 Ga. That count leaves out Cs."], "on_the_method": {"known_error": "On compounds with a large volume per atom in our tests, it missed measured formation enthalpies by 0.06 eV per atom and volumes by 1.7% on average. Its competing phases and elements may have used any of our builds. Put on one zero, their energies agreed within 0.13 meV per atom in nine of ten, but about one magnetic run in fifty ended in another state."}}, "run_times": {"relaxation_and_ground_state": ["The learned potential PET-MAD, first guess at the structure, which DFT may not use (16 atoms): 10 s on 4 vCPUs (AMD EPYC).", "r²SCAN+rVV10 single point, 2 runs (16 atoms): 15 s (48 k-points, light settings) and 39 s (20 k-points, spin-polarised) on 4 vCPUs (Intel Xeon).", "r²SCAN+rVV10 single point, 10 runs (spin-polarised): from 7 s (16 atoms, 48 k-points, light settings) to 83 s (32 atoms, 60 k-points) on 16 vCPUs (Intel Xeon), summing to 4.8 min.", "r²SCAN+rVV10 relaxation, 2 runs (spin-polarised, 5 steps): 33 s (16 atoms, 40 k-points) and 83 s (32 atoms, 24 k-points) on 16 vCPUs (Intel Xeon).", "r²SCAN+rVV10 single point with band energies, 3 runs (32 atoms, 60 k-points, spin-polarised): from 2.0 min (bands at 30 k-points) to 3.3 min (bands at 69 k-points) on 16 vCPUs (Intel Xeon), summing to 7.4 min.", "Together these used 3.8 vCPU-hours."]}}